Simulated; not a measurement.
{"material": "KAu4In2", "space_group": "I4/mcm (140)", "method": "Plane-wave PAW DFT in our DFT code, on a perfect, fully ordered crystal, which may really be disordered, or stable only at another pressure or temperature. The main method, r²SCAN, relaxed it at 0 K within its space group, and searched its primitive cell for a lower electronic or magnetic state. Its Fermi surface is in r²SCAN, PBEsol, LAK (the meta-GGA of Lebeda, Aschebrock and Kümmel), HSE06 and r²SCAN with spin–orbit coupling, all from that structure and any moments, with no further search. Spin–orbit coupling is left out unless it's named. The interpolated bands were cut into sheets at a row of energies, for a thermal mean at 295 K, and Chambers's formula was summed over the electrons' semiclassical orbits on them, without magnetic breakdown. Except in any section on phonons, the scattering isn't calculated. Every state is assumed to have either the same mean free path λ or the same relaxation time, whose size then cancels from the weak-field Hall coefficient. In r²SCAN, PBEsol, LAK, HSE06 and r²SCAN with spin–orbit coupling the sheets are the program's coarser ones, since the run with the usual ones failed. The Hall tensors for assumed scattering in r²SCAN, PBEsol, LAK, HSE06 and r²SCAN with spin–orbit coupling, at 295 K, and any bands' parts of them, come instead from further runs, in which our own code summed the weak-field limit of Chambers's formula over the sheets' triangles, with no orbits. Those sheets were cut at the usual accuracy.", "definitions": "The Hall tensor R is that of E = (R B) × J, and is negative for electrons. Its mean is a third of its trace. The Hall density is 1/|eR|, from that mean, and counts the carriers only for a single round pocket. ρλ is the resistivity times an equal path, and its mean is that of the mean conductivity. The Hall mobility is the size of the mean R over the mean resistivity, so in an anisotropic metal it mixes directions. It's left out where the anisotropy is extreme, or puts it above the mobility for every choice of axes. The ballistic conductance is per area of the named plane. x lies along a, y in the plane of a and b, and z at right angles to both.", "tests": "Our tests, as shares of a Hall tensor's largest component (or of 0.5e-10 m³/C, if that is more), for assumed scattering: in the main method, finer meshes and sheets moved about 4,000 metals' tensors at 0 K by a median 0.3%, about one in 100 by over 10%, and the worst by 56%. Our own sum over the triangles stands in for the orbits where the usual sheets failed, where ρλ differs over tenfold between directions, or where the tensors at 0 and 295 K lie very far apart. In PBEsol, VASP with BoltzTraP2 repeated 131 cells of up to 8 atoms within a median 2.5% for equal paths and 5% for equal times, though a tenth were over about 20% off, and the worst 73%. The finer settings moved the mean transverse magnetoresistance at 100 T nm by a median 0.3% of itself and up to 20%, where it's over 0.001%. HSE06's k-mesh is twice as coarse as the others', and neither it nor the phonons' meshes were tested.", "lab_check": "Our Hall coefficients missed their lab check, which was fixed beforehand for equal paths. In 15 nonmagnetic compounds at room temperature, two of them silicides and none an aluminide, the main method's differed from the measured ones by a median 59%, with one sign wrong, and 5 of 14 elements' signs were wrong too. For equal times the compounds' differed by 57%, with no sign wrong. With the phonons' own scattering they differed by 39%, with no sign wrong, in the 14 that gave a value. Most of the measurements are of films or were read off figures, and three doubtful ones were left out. Other studies of three of our worst misses, which we looked for only afterwards, differ from those used by up to tenfold and lie nearer to ours, so these figures may overstate our errors up to twofold.", "doubts": ["Some of these results are doubtful; see the notes after them."], "with_the_phonons'_scattering": "Its phonons weren't calculated, so its stability is unchecked too.", "Hall_coefficient_at_295_K_for_assumed_scattering_1e-10_m3_C": {"r²SCAN": {"equal_mean_free_paths": {"field along a": -1.87, "field along c": 4.55, "mean": 0.269}, "equal_relaxation_times": {"field along a": -0.863, "field along c": 8.83, "mean": 2.37}}, "PBEsol": {"equal_mean_free_paths": {"field along a": -1.71, "field along c": 2.47, "mean": -0.315}, "equal_relaxation_times": {"field along a": -0.862, "field along c": 7.69, "mean": 1.99}}, "LAK": {"equal_mean_free_paths": {"field along a": -2.42, "field along c": 8.49, "mean": 1.21}, "equal_relaxation_times": {"field along a": -1.15, "field along c": 10.5, "mean": 2.73}}, "HSE06": {"equal_mean_free_paths": {"field along a": -1.72, "field along c": 2.89, "mean": -0.186}, "equal_relaxation_times": {"field along a": -1.34, "field along c": 7.95, "mean": 1.75}}, "r²SCAN with spin–orbit coupling": {"equal_mean_free_paths": {"field along a": -1.88, "field along c": 3.5, "mean": -0.084}, "equal_relaxation_times": {"field along a": -0.865, "field along c": 10.3, "mean": 2.84}}}, "its_mean_for_equal_paths": {"sign": "The methods disagree on its sign.", "range_across_methods_1e-10_m3_C": 1.52, "as_percent_of_their_mean_size": 370.0, "equal_times_give_the_opposite_sign_in": ["PBEsol", "HSE06", "r²SCAN with spin–orbit coupling"]}, "from_that_mean": {"LAK": {"sign": "as of holes", "Hall_density_1e22_per_cm3": 5.14, "Hall_density_per_atom": 1.18, "Hall_mobility_for_each_nm_of_path_cm2_V_s": 0.668}}, "by_band_in_r²SCAN_for_equal_paths": {"about": "The bands near the Fermi level, upwards in energy, but for those with next to no part. Two that a screw axis sticks together on a face of the zone count as one.", "bands": [{"percent_of_the_conductivity": 0.2, "part_of_the_mean_Hall_coefficient_1e-10_m3_C": 0.357}, {"percent_of_the_conductivity": 44.0, "part_of_the_mean_Hall_coefficient_1e-10_m3_C": 9.13}, {"percent_of_the_conductivity": 46.6, "part_of_the_mean_Hall_coefficient_1e-10_m3_C": -6.65}, {"percent_of_the_conductivity": 9.2, "part_of_the_mean_Hall_coefficient_1e-10_m3_C": -2.57}]}, "magnetoresistance": {"about": "The rise of the resistivity in a field, in % and to no finer than 0.001, for equal paths. It depends only on the field times the path. A mean is over fields and currents along x, y and z. These values have no lab check.", "transverse_mean": {"r²SCAN": {"100 T nm": 7.9, "1000 T nm": 120.0}, "PBEsol": {"100 T nm": 7.8, "1000 T nm": 110.0}, "LAK": {"100 T nm": 8.1, "1000 T nm": 130.0}, "HSE06": {"100 T nm": 7.2, "1000 T nm": 110.0}, "r²SCAN with spin–orbit coupling": {"100 T nm": 6.8, "1000 T nm": 110.0}}, "longitudinal_mean": {"r²SCAN": {"100 T nm": 4.6, "1000 T nm": 50.0}, "PBEsol": {"100 T nm": 4.5, "1000 T nm": 48.0}, "LAK": {"100 T nm": 5.0, "1000 T nm": 53.0}, "HSE06": {"100 T nm": 4.1, "1000 T nm": 44.0}, "r²SCAN with spin–orbit coupling": {"100 T nm": 3.6, "1000 T nm": 43.0}}, "in_r²SCAN_at_100_T_nm": {"field along x": {"current along x": 6.1, "current along y": 9.6, "current along z": 8.4}, "field along y": {"current along x": 9.6, "current along y": 6.1, "current along z": 8.4}, "field along z": {"current along x": 5.6, "current along y": 5.6, "current along z": 1.6}}}, "Fermi_surface": {"r²SCAN": {"rho_lambda_1e-16_ohm_m2": {"along a": 29.0, "along c": 10.4, "mean": 18.1}, "mean_speed_1e5_m_s": 9.88, "ballistic_conductance_1e15_S_m2": {"(001)": 0.579, "(100)": 0.294, "(110)": 0.285, "(101)": 0.479, "(111)": 0.43}}, "PBEsol": {"rho_lambda_1e-16_ohm_m2": {"along a": 28.4, "along c": 10.5, "mean": 18.2}, "mean_speed_1e5_m_s": 9.41, "ballistic_conductance_1e15_S_m2": {"(001)": 0.573, "(100)": 0.298, "(110)": 0.288, "(101)": 0.476, "(111)": 0.43}}, "LAK": {"rho_lambda_1e-16_ohm_m2": {"along a": 29.0, "along c": 10.4, "mean": 18.2}, "mean_speed_1e5_m_s": 9.91, "ballistic_conductance_1e15_S_m2": {"(001)": 0.58, "(100)": 0.294, "(110)": 0.286, "(101)": 0.477, "(111)": 0.428}}, "HSE06": {"rho_lambda_1e-16_ohm_m2": {"along a": 28.8, "along c": 10.6, "mean": 18.3}, "mean_speed_1e5_m_s": 10.9, "ballistic_conductance_1e15_S_m2": {"(001)": 0.57, "(100)": 0.295, "(110)": 0.283, "(101)": 0.474, "(111)": 0.427}}, "r²SCAN with spin–orbit coupling": {"rho_lambda_1e-16_ohm_m2": {"along a": 31.5, "along c": 11.1, "mean": 19.5}, "mean_speed_1e5_m_s": 9.24, "ballistic_conductance_1e15_S_m2": {"(001)": 0.541, "(100)": 0.269, "(110)": 0.262, "(101)": 0.447, "(111)": 0.403}}}, "at_0_K": {"Hall_coefficient_1e-10_m3_C": {"r²SCAN": {"equal_mean_free_paths": {"field along a": -1.78, "field along c": 2.17, "mean": -0.46}, "equal_relaxation_times": {"field along a": -0.656, "field along c": 7.82, "mean": 2.17}}}, "largest_change_of_a_component_with_finer_meshes_and_sheets_in_r²SCAN": {"equal_mean_free_paths": {"1e-10_m3_C": 0.066, "percent_of_the_largest_component": 3.0}, "equal_relaxation_times": {"1e-10_m3_C": 0.026, "percent_of_the_largest_component": 0.3}}}, "copper_calculated_likewise": {"Hall_coefficient_at_295_K_1e-10_m3_C": {"with_the_phonons'_scattering": {"r²SCAN": -0.399, "PBEsol": -0.389, "RPBE": -0.477}, "equal_mean_free_paths": {"r²SCAN": -0.357, "PBEsol": -0.358, "LAK": -0.35, "HSE06": -0.375}, "equal_relaxation_times": {"r²SCAN": -0.452, "PBEsol": -0.453, "LAK": -0.444, "HSE06": -0.472}}, "transverse_magnetoresistance_at_100_T_nm_percent": {"r²SCAN": 0.027, "PBEsol": 0.027, "LAK": 0.027, "HSE06": 0.028}}, "structure_in_r²SCAN": {"conventional_cell": {"lengths_A": [8.7687, 8.7687, 8.3871], "angles_deg": [90.0, 90.0, 90.0]}, "primitive_vectors_A": [[-4.3844, 4.3844, 4.1936], [4.3844, -4.3844, 4.1936], [4.3844, 4.3844, -4.1936]], "fractional_sites": [["K", 0.25, 0.25, 0.0], ["K", 0.75, 0.75, 0.0], ["Au", 0.8164, 0.3164, 0.8026], ["Au", 0.5138, 0.0138, 0.1974], ["Au", 0.3164, 0.5138, 0.5], ["Au", 0.0138, 0.8164, 0.5], ["Au", 0.9862, 0.1836, 0.5], ["Au", 0.6836, 0.4862, 0.5], ["Au", 0.4862, 0.9862, 0.8026], ["Au", 0.1836, 0.6836, 0.1974], ["In", 0.8556, 0.3556, 0.2113], ["In", 0.1444, 0.6444, 0.7887], ["In", 0.3556, 0.1444, 0.5], ["In", 0.6444, 0.8556, 0.5]]}, "notes_on_the_results": {"doubts": ["In HSE06 the program warned of a possible lower state, with a gap or unpaired spins, though true metals can get that warning too. None was searched for.", "In r²SCAN its bands' parts of the mean Hall coefficient for equal paths nearly cancel, so unequal scattering could change even its sign.", "In r²SCAN its ρλ differs 2.8-fold between directions, so a polycrystal's Hall coefficient can lie far from this mean."]}, "run_times": ["r²SCAN relaxation of the crystal, with a search for lower electronic states, in our DFT code (14 atoms): 596 s on 32 vCPUs (Intel Xeon).", "r²SCAN Fermi sheets at 295 K, with their orbits in a magnetic field, in our DFT code, in which at least one calculation stopped for want of memory, 2 runs: 235 to 271 s each on 16 vCPUs (Intel Xeon).", "r²SCAN Fermi sheets at 295 K, with their orbits in a magnetic field, in our DFT code (14 atoms): 180 s on 32 vCPUs (Intel Xeon).", "r²SCAN Fermi sheets at 0 K, with their orbits in a magnetic field, in our DFT code, 2 runs (14 atoms): 79 to 479 s each on 16 vCPUs (Intel Xeon).", "PBEsol Fermi sheets at 295 K, with their orbits in a magnetic field, in our DFT code, in which at least one calculation stopped for want of memory, 2 runs: 95 to 130 s each on 16 vCPUs (AMD EPYC, AMD EPYC 9755).", "PBEsol Fermi sheets at 295 K, with their orbits in a magnetic field, in our DFT code (14 atoms): 243 s on 32 vCPUs (AMD EPYC 9755).", "LAK Fermi sheets at 295 K, with their orbits in a magnetic field, in our DFT code, in which at least one calculation stopped for want of memory, 2 runs: 109 to 246 s each on 16 vCPUs (AMD EPYC, Intel Xeon).", "LAK Fermi sheets at 295 K, with their orbits in a magnetic field, in our DFT code (14 atoms): 137 s on 32 vCPUs (AMD EPYC).", "HSE06 Fermi sheets at 295 K, with their orbits in a magnetic field, in our DFT code, in which at least one calculation stopped for want of memory, 2 runs: 245 to 291 s each on 16 vCPUs (Intel Xeon).", "HSE06 Fermi sheets at 295 K, with their orbits in a magnetic field, in our DFT code (14 atoms): 139 s on 32 vCPUs (Intel Xeon).", "r²SCAN with spin–orbit coupling Fermi sheets at 295 K, with their orbits in a magnetic field, in our DFT code, in which at least one calculation stopped for want of memory, 2 runs: 243 to 346 s each on 16 vCPUs (AMD EPYC, Intel Xeon).", "r²SCAN with spin–orbit coupling Fermi sheets at 295 K, with their orbits in a magnetic field, in our DFT code (14 atoms): 222 s on 32 vCPUs (Intel Xeon).", "r²SCAN Fermi sheets at 295 K, for the sum over their triangles, in our DFT code, in which at least one calculation stopped for want of memory: 62 s on 16 vCPUs (AMD EPYC).", "r²SCAN Fermi sheets at 295 K, for the sum over their triangles, in our DFT code (14 atoms): 3,158 s on 32 vCPUs (Intel Xeon).", "PBEsol Fermi sheets at 295 K, for the sum over their triangles, in our DFT code, in which at least one calculation stopped for want of memory: 130 s on 16 vCPUs (Intel Xeon).", "PBEsol Fermi sheets at 295 K, for the sum over their triangles, in our DFT code (14 atoms): 1,413 s on 32 vCPUs (Intel Xeon).", "LAK Fermi sheets at 295 K, for the sum over their triangles, in our DFT code, in which at least one calculation stopped for want of memory: 95 s on 16 vCPUs (AMD EPYC).", "LAK Fermi sheets at 295 K, for the sum over their triangles, in our DFT code (14 atoms): 1,294 s on 32 vCPUs (AMD EPYC).", "HSE06 Fermi sheets at 295 K, for the sum over their triangles, in our DFT code, in which at least one calculation stopped for want of memory: 338 s on 16 vCPUs (Intel Xeon).", "HSE06 Fermi sheets at 295 K, for the sum over their triangles, in our DFT code (14 atoms): 1,783 s on 32 vCPUs (AMD EPYC).", "r²SCAN with spin–orbit coupling Fermi sheets at 295 K, for the sum over their triangles, in our DFT code, in which at least one calculation stopped for want of memory: 251 s on 16 vCPUs (AMD EPYC 9755).", "r²SCAN with spin–orbit coupling Fermi sheets at 295 K, for the sum over their triangles, in our DFT code (14 atoms): 1,681 s on 32 vCPUs (AMD EPYC)."]}